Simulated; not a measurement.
{"formula": "OsCl4", "space_group": "Cmmm", "property": "shifts of the vibrations at Γ with pressure", "method": {"name": "harmonic modes at Γ, from force constants by displacements in r²SCAN+rVV10, in cells with 2% less and more volume, with the shape and atoms relaxed, in the same magnetic order", "program": "The DFT code, with our own scripts for the modes and their slopes", "known_error": "We haven't tested a magnet's slopes against measurement, but in 14 insulators without moments, half of 62 measured slopes, all under 10 cm⁻¹ per GPa, were met within 0.4."}, "notes": ["A Grüneisen parameter is −d ln ν/d ln V, and a slope is that times the frequency over the bulk modulus, both at zero pressure and 0 K.", "Under 50 cm⁻¹ neither a Grüneisen parameter nor a slope counts as a value, since a small error in the forces can change them much.", "In our tests, two codes' Grüneisen parameters differed by up to 0.15 for lines above 170 cm⁻¹, and mostly by up to 0.4 for those from 90 to 150, and none under 90 was compared. For a line near 90 cm⁻¹ that pressure softens fast, they were −5.9 and −4.4.", "Polar modes are taken at their transverse frequencies.", "The values leave out spin–orbit coupling.", "The remaining notes are on the crystal's structure and ground state.", "Without a U, the gap in r²SCAN+rVV10 of a compound with moments on an open d shell can be several times too narrow.", "The magnetic orders were compared without spin–orbit coupling, which is strong on Os, and can change which is lowest.", "r²SCAN+rVV10 can choose the wrong magnetic order, or give one to a crystal that really has none."], "caution": "The crystal's structure or ground state is in some doubt; see the notes after the results.", "values": {"highest_mode_slope_cm-1_per_GPa": 7.1, "highest_mode_gruneisen_parameter": 0.34, "least_gruneisen_parameter_of_modes_from_50_cm-1": 0.1, "modes": [{"frequency_cm-1": 26, "symmetry": "B1g", "allowed_in": "Raman", "gruneisen_parameter": null, "slope_cm-1_per_GPa": null, "kinetic_energy_and_motion": "Cl 100%"}, {"frequency_cm-1": 129, "symmetry": "B2g", "allowed_in": "Raman", "gruneisen_parameter": 0.5, "slope_cm-1_per_GPa": 3.2, "kinetic_energy_and_motion": "Cl 100%"}, {"frequency_cm-1": 139, "symmetry": "B1u", "allowed_in": "infrared", "gruneisen_parameter": 0.4, "slope_cm-1_per_GPa": 2.9, "kinetic_energy_and_motion": "Cl 75%, Os 25%"}, {"frequency_cm-1": 150, "symmetry": "B2u", "allowed_in": "infrared", "gruneisen_parameter": 0.8, "slope_cm-1_per_GPa": 6.6, "kinetic_energy_and_motion": "Cl 81%, Os 19%"}, {"frequency_cm-1": 196, "symmetry": "B1g", "allowed_in": "Raman", "gruneisen_parameter": 0.57, "slope_cm-1_per_GPa": 6.2, "kinetic_energy_and_motion": "Cl 100%"}, {"frequency_cm-1": 197, "symmetry": "B3u", "allowed_in": "infrared", "gruneisen_parameter": 0.2, "slope_cm-1_per_GPa": 2.2, "kinetic_energy_and_motion": "Cl 82%, Os 18%"}, {"frequency_cm-1": 285, "symmetry": "B1u", "allowed_in": "infrared", "gruneisen_parameter": 0.51, "slope_cm-1_per_GPa": 7.9, "kinetic_energy_and_motion": "Cl 82%, Os 18%; stretches Os–Cl"}, {"frequency_cm-1": 289, "symmetry": "B3g", "allowed_in": "Raman", "gruneisen_parameter": 0.37, "slope_cm-1_per_GPa": 5.9, "kinetic_energy_and_motion": "Cl 100%; stretches Os–Cl"}, {"frequency_cm-1": 296, "symmetry": "B2u", "allowed_in": "infrared", "gruneisen_parameter": 0.41, "slope_cm-1_per_GPa": 6.7, "kinetic_energy_and_motion": "Cl 77%, Os 23%; stretches Os–Cl"}, {"frequency_cm-1": 307, "symmetry": "Ag", "allowed_in": "Raman", "gruneisen_parameter": 0.3, "slope_cm-1_per_GPa": 5.1, "kinetic_energy_and_motion": "Cl 100%; stretches Os–Cl"}, {"frequency_cm-1": 359, "symmetry": "B3u", "allowed_in": "infrared", "gruneisen_parameter": 0.1, "slope_cm-1_per_GPa": 2.0, "kinetic_energy_and_motion": "Cl 76%, Os 24%; stretches Os–Cl"}, {"frequency_cm-1": 376, "symmetry": "Ag", "allowed_in": "Raman", "gruneisen_parameter": 0.34, "slope_cm-1_per_GPa": 7.1, "kinetic_energy_and_motion": "Cl 100%; stretches Os–Cl"}], "bulk_modulus_GPa": 18, "percent_change_of_axes_for_1_percent_of_volume": {"a": 0.28, "b": 0.66, "c": 0.06}}, "structure": {"cell": {"a": 7.949, "b": 8.169, "c": 3.585}, "sites": [["Os", "2a", 0, 0, 0], ["Cl", "4g", 0.2846, 0, 0], ["Cl", "4j", 0, 0.1911, 0.5]], "relaxed_in": "r²SCAN+rVV10", "starting_structure": "a calculated one from the Materials Project"}, "ground_state": {"method": "r²SCAN+rVV10", "program": "dft", "energy_above_hull_meV_per_atom": 0, "magnetic_order": "antiferromagnetic"}, "notes_on_the_results": {"notes": ["A separate calculation of its harmonic spectrum, by frozen waves, found no imaginary mode at its own wavevectors.", "The remaining notes are on the crystal's structure and ground state.", "Learned potentials relaxed some other structures of this formula and put them higher, and DFT didn't calculate them, so one may still be lower.", "By the formula's charges, its Os has four 5d electrons, and in an octahedron spin–orbit coupling usually leaves such an ion with no moment (J = 0). So the real crystal may well have no moments on Os, and no order of them. In our tests K₂OsBr₆ and Ba₂YIrO₆ kept their moments even with the coupling, though both are really non-magnetic (Warzanowski et al., doi:10.1103/PhysRevB.108.125120, 2023; and Hammerath et al., arXiv:1707.06027, 2017)."]}, "run_times": {"this_property": ["r²SCAN+rVV10 relaxation in a fixed cell, 8 runs (10 atoms, 192 k-points, spin-polarised): from 10 s (2 steps) to 16 s (4 steps) on 16 vCPUs (AMD EPYC), summing to 1.7 min.", "r²SCAN+rVV10 finite-difference Γ-point phonons with their ground state, 4 runs (10 atoms, spin-polarised): from 78 s (108 k-points) to 3.6 min (400 k-points) on 16 vCPUs, summing to 11 min.", "Together these used 3.3 vCPU-hours."]}}